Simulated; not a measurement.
{"material": "amorphous In₈₈Mg₁₂ oxide", "family": "amorphous oxide semiconductors", "design": {"base": "In", "second": "Mg", "second_percent": 12, "third": null, "third_percent": 0, "fourth": null, "fourth_percent": 0}, "nominal_atomic_percent": {"In": 36.07, "Mg": 4.92, "O": 59.02}, "method": "One cell of this glass, which learned potentials quenched from the melt and DFT then relaxed. One cell's values scatter about the glass's. Springs kept the hot anions from pairing. So fast a quench leaves more disorder than a real glass has, and the composition may really crystallise or unmix. VASP then calculated the cells in r²SCAN+rVV10 at one k-point, without spin. A cell counts as relaxed if no force is over 0.15 eV/Å. A learned potential proposes how the ions follow a strain or a field, and directions in which it slides are pinned. That can leave one cell's modulus a fifth too high. The moduli are Voigt's averages, an upper bound. Neighbours are counted within 1.32 times the cation's usual distance to its three nearest anions, and their means are over the cations. The mean bond length averages each kind of bond's median. The formation energy is from the elements' crystals and molecules, whose runs had their own cutoff and k-meshes, with no correction. The electrons' responses are plain r²SCAN's. ε∞ is from our DFT code, by perturbation theory on a 3×3×3 mesh, with the cells as VASP had relaxed them. The ions' part of κ is VASP's, with Born charges from a finite field at one k-point. The spectrum is VASP's, of independent electrons on a 3×3×3 mesh, with the empty bands raised by HSE06's shift. Tauc's line is fitted where α is 30,000 to 200,000 per cm, and no gap is given where it ends well below the cells' lowest transitions. The index is at 633 nm, from our DFT code's ε∞, with that spectrum's dispersion.", "check_against_measurements": {"summary": "Against measurements on dense films and bulk glasses of oxides and oxynitrides, this method's mean error, and its root-mean-square error in a change, were: density 1% low and 5% (45 cases); Young's modulus 18% low and 21% (29 cases); index 1% high and 3% (34 cases); dielectric constant κ 3% low and 37% (76 cases); Tauc gap 13% low and 23% (31 cases, and 1 with no value). Over amorphous materials of all sorts, they were 1% high and 2% for 50 bond lengths, and 1% high and 13% for 53 coordination numbers. No formation energy or thermal conductivity was compared. Those cases had ε∞ from VASP's finite field at one k-point, so the index and κ with our DFT code's ε∞ haven't been compared with measurements.", "properties": {"density": {"bar": "met", "least_change_taken_as_resolved": "12%"}, "Young's modulus": {"bar": "missed, with an error in a change of 21% (23% among films), against a bar of 11% and 64% for predicting no change", "least_change_taken_as_resolved": "26%"}, "refractive index": {"bar": "missed, with an error in a change of 4.1% among films, against a bar of 3.5% and 19% for predicting no change", "least_change_taken_as_resolved": "7%"}, "dielectric constant κ": {"bar": "missed, with an error in a change of 37% (45% among films), against a bar of 15% and 90% for predicting no change", "least_change_taken_as_resolved": "57%"}, "mean bond length": {"bar": "missed, with an error in a change of 2.7% among films, against a bar of 2% and 22% for predicting no change", "least_change_taken_as_resolved": "4%"}, "mean coordination number": {"bar": "missed, with an error in a change of 13% (15% among films), against a bar of 10% and 69% for predicting no change", "least_change_taken_as_resolved": "17%"}}}, "atoms_in_the_cell": {"In": 36, "Mg": 5, "O": 59}, "density_g_per_cm3": 6.587, "youngs_modulus_gpa": 114.509, "mean_coordination": 5.488, "mean_bond_length_angstrom": 2.145, "formation_energy_ev_per_atom": -1.903, "static_dielectric_constant": 16.574, "refractive_index": 2.159, "bulk_modulus_gpa": 114.699, "shear_modulus_gpa": 42.932, "electronic_dielectric_constant": 4.378, "hse06_gap_between_levels_at_gamma_ev": 2.287, "failures": [], "structure_from_the_learned_potential": {"cubic_cell_side_angstrom": 10.966, "positions_angstrom": {"In": [[2.145, 9.608, 1.765], [10.381, 7.455, 2.293], [5.844, 8.15, 6.466], [7.988, 8.444, 4.065], [2.785, 7.957, 5.128], [10.798, 5.98, 5.341], [2.212, 3.843, 10.747], [7.289, 0.489, 5.22], [2.601, 5.269, 2.746], [10.949, 3.91, 8.062], [5.24, 2.899, 8.545], [7.305, 5.178, 3.022], [10.14, 9.358, 10.436], [7.112, 5.871, 8.88], [9.616, 0.285, 2.22], [4.776, 5.358, 5.15], [1.271, 8.473, 7.882], [2.521, 2.954, 6.152], [4.289, 10.877, 7.199], [5.045, 5.416, 0.312], [10.481, 4.298, 2.378], [4.482, 8.478, 10.135], [10.298, 2.4, 4.953], [1.129, 6.685, 10.528], [3.46, 5.756, 8.302], [8.888, 8.549, 7.58], [0.378, 0.53, 7.441], [4.86, 2.687, 3.141], [7.392, 2.695, 0.422], [2.437, 0.499, 9.713], [3.442, 10.932, 4.216], [10.371, 1.808, 10.185], [5.565, 10.832, 1.845], [8.025, 4.473, 5.998], [6.638, 10.818, 9.184], [7.354, 8.22, 0.802]], "Mg": [[10.842, 9.876, 4.85], [1.434, 1.785, 2.052], [8.914, 5.27, 0.038], [7.933, 2.143, 7.753], [5.133, 7.911, 2.912]], "O": [[10.73, 7.814, 9.157], [3.433, 3.935, 4.296], [0.641, 3.86, 5.826], [9.839, 1.918, 8.088], [5.16, 6.527, 9.33], [8.515, 9.873, 9.11], [9.002, 10.67, 4.087], [10.608, 9.485, 6.827], [8.895, 1.181, 0.523], [6.43, 0.831, 7.148], [4.073, 4.097, 7.087], [6.977, 1.9, 9.486], [8.489, 4.065, 1.658], [5.788, 1.863, 1.38], [1.531, 3.738, 1.824], [0.679, 5.926, 3.396], [6.416, 4.183, 4.679], [6.701, 9.233, 2.646], [7.516, 7.014, 7.2], [8.236, 6.929, 2.38], [9.993, 3.856, 10.001], [9.679, 5.298, 7.052], [2.846, 5.771, 0.665], [1.74, 9.457, 4.093], [9.241, 9.233, 1.313], [3.592, 1.267, 5.803], [2.667, 7.564, 9.217], [5.323, 4.634, 2.258], [4.038, 9.571, 2.631], [3.223, 1.372, 2.7], [1.477, 1.938, 10.909], [10.582, 5.867, 0.875], [5.342, 9.307, 8.279], [4.123, 4.004, 9.933], [6.986, 4.01, 7.756], [6.121, 9.849, 10.962], [4.183, 6.81, 6.536], [2.258, 10.322, 7.809], [0.284, 10.902, 9.591], [1.526, 5.052, 9.108], [0.821, 8.27, 0.918], [5.713, 0.824, 3.907], [10.524, 2.25, 2.918], [4.29, 9.43, 5.579], [4.331, 1.053, 8.975], [0.649, 0.018, 1.838], [0.498, 0.786, 5.397], [9.245, 4.798, 4.264], [7.527, 9.392, 5.945], [6.28, 7.089, 4.483], [1.576, 2.289, 8.01], [5.33, 7.408, 0.962], [8.401, 2.298, 5.757], [1.385, 7.036, 6.347], [6.934, 4.619, 10.59], [8.218, 7.022, 10.27], [3.183, 9.955, 10.92], [10.032, 7.988, 4.348], [3.686, 6.746, 3.712]]}}, "structure_relaxed_by_dft": {"cubic_cell_side_angstrom": 10.943, "positions_angstrom": {"In": [[2.137, 9.591, 1.758], [10.369, 7.442, 2.298], [5.836, 8.132, 6.463], [7.974, 8.427, 4.069], [2.774, 7.934, 5.12], [10.78, 5.97, 5.334], [2.196, 3.83, 10.705], [7.274, 0.485, 5.218], [2.608, 5.25, 2.73], [10.92, 3.904, 8.041], [5.231, 2.892, 8.516], [7.273, 5.176, 3.018], [10.126, 9.342, 10.428], [7.092, 5.859, 8.858], [9.581, 0.289, 2.223], [4.757, 5.334, 5.144], [1.275, 8.468, 7.865], [2.515, 2.945, 6.137], [4.299, 10.856, 7.183], [5.024, 5.402, 0.307], [10.459, 4.292, 2.368], [4.474, 8.464, 10.114], [10.278, 2.388, 4.945], [1.116, 6.67, 10.491], [3.443, 5.754, 8.271], [8.894, 8.497, 7.579], [0.391, 0.529, 7.417], [4.857, 2.68, 3.171], [7.372, 2.695, 0.419], [2.439, 0.511, 9.688], [3.408, 10.906, 4.222], [10.342, 1.788, 10.161], [5.541, 10.812, 1.848], [7.993, 4.484, 5.978], [6.643, 10.796, 9.175], [7.343, 8.21, 0.803]], "Mg": [[10.821, 9.858, 4.843], [1.424, 1.78, 2.042], [8.892, 5.26, 0.037], [7.921, 2.146, 7.728], [5.12, 7.893, 2.911]], "O": [[10.694, 7.797, 9.12], [3.404, 3.917, 4.292], [0.639, 3.857, 5.811], [9.826, 1.918, 8.052], [5.145, 6.513, 9.302], [8.504, 9.84, 9.092], [8.998, 10.659, 4.101], [10.589, 9.47, 6.809], [8.858, 1.163, 0.516], [6.416, 0.838, 7.135], [4.067, 4.095, 7.059], [6.98, 1.903, 9.463], [8.463, 4.051, 1.665], [5.778, 1.865, 1.395], [1.526, 3.728, 1.817], [0.693, 5.927, 3.392], [6.382, 4.136, 4.658], [6.687, 9.221, 2.657], [7.504, 6.977, 7.163], [8.223, 6.916, 2.372], [9.974, 3.84, 9.991], [9.654, 5.298, 7.048], [2.835, 5.765, 0.651], [1.721, 9.426, 4.08], [9.223, 9.215, 1.33], [3.611, 1.279, 5.792], [2.657, 7.561, 9.2], [5.286, 4.628, 2.259], [4.022, 9.548, 2.631], [3.209, 1.369, 2.704], [1.463, 1.929, 10.89], [10.558, 5.859, 0.868], [5.341, 9.284, 8.269], [4.111, 3.985, 9.907], [6.96, 4.006, 7.73], [6.108, 9.836, 0.004], [4.174, 6.8, 6.521], [2.271, 10.308, 7.777], [0.293, 10.868, 9.556], [1.517, 5.044, 9.07], [0.816, 8.257, 0.901], [5.702, 0.818, 3.907], [10.494, 2.242, 2.908], [4.286, 9.408, 5.564], [4.331, 1.054, 8.964], [0.631, 0.017, 1.806], [0.544, 0.792, 5.37], [9.223, 4.803, 4.254], [7.517, 9.371, 5.949], [6.279, 7.039, 4.472], [1.584, 2.287, 8.005], [5.322, 7.39, 0.963], [8.379, 2.302, 5.74], [1.389, 7.002, 6.354], [6.92, 4.617, 10.571], [8.205, 7.019, 10.234], [3.176, 9.939, 10.894], [10.017, 7.966, 4.361], [3.678, 6.73, 3.708]]}}, "run_times": ["r²SCAN response to a field in our DFT code, 4 runs (100 atoms): 27 to 31 s each on one H100."]}